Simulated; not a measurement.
{"formula": "MgRhAsO6", "space_group": "P-31c", "property": "orbital make-up of the electronic states", "method": {"name": "r²SCAN, with Löwdin's projections of the states", "program": "our DFT code", "known_error": "In our tests on 61 crystals, our DFT code and VASP agreed within 0.05 eV on a centre and 1 point on a share nine times in ten, but another choice of orbitals often changes a share by 10 to 60% of itself, and typically moves a centre by 0.1 eV, or by 0.3 for an early metal's d and 0.7 for a metal's p."}, "notes": ["Our DFT code projects the states on free atoms' orbitals, made orthogonal by Löwdin's method, and our own script averages over energy, so counts and shares are approximate.", "A shell's centre is the mean energy of the middle 80% of its filled states, over all its element's atoms, and its marks are the means around their 10% and 90% points. Its count includes its share of the bonds, so a formally empty shell has one too.", "What a shell has below the lowest energy that is counted, as in the 2s bands of N, O and F, is left out, so its count can be short.", "Energies are from the valence-band top, and states are counted down to −12 eV, or −17 for As 4s. A shell may have gaps between its marks, so its centre is a mean and needn't be a level. Weight in a distant band can pull a mark far out, and the centre too.", "The shares of the highest filled and the lowest empty state are means over any states that are degenerate with them. Those within 0.3 eV can differ, since a flatter band nearby can outweigh that state.", "The rest of the states lies in shells that aren't named, such as most elements' outer s, or in no orbital, as between the atoms. Most metals' empty p shells aren't projected on, so their neighbours' counts and shares take in part of that weight.", "The remaining notes are on the crystal's structure and ground state.", "r²SCAN can choose the wrong magnetic order, or give one to a crystal that really has none."], "caution": "The crystal's structure or ground state is in some doubt; see the notes after the results.", "values": {"filled_shells": {"Rh 4d": {"electrons_per_atom": 6.8, "centre_eV": -3.82, "lower_mark_eV": -7.0, "upper_mark_eV": -0.5}, "As 4s": {"electrons_per_atom": 0.6, "centre_eV": -9.78, "lower_mark_eV": -10.2, "upper_mark_eV": -5.6}, "As 4p": {"electrons_per_atom": 1.1, "centre_eV": -6.25, "lower_mark_eV": -7.3, "upper_mark_eV": -3.3}, "O 2p": {"electrons_per_atom": 4.9, "centre_eV": -3.58, "lower_mark_eV": -6.9, "upper_mark_eV": -1.2}}, "shares_within_0.3_eV_of_the_valence_band_top_percent": {"Rh 4d": 53, "O 2p": 42, "As 4p": 1, "As 4s": 1, "the rest": 3}, "shares_within_0.3_eV_of_the_conduction_band_bottom_percent": {"O 2p": 57, "Rh 4d": 41, "As 4p": 1, "As 4s": 1, "the rest": 2}, "shares_of_the_highest_filled_state_percent": {"Rh 4d": 51, "O 2p": 45, "the rest": 3}, "shares_of_the_lowest_empty_state_percent": {"O 2p": 57, "Rh 4d": 40, "As 4s": 1, "As 4p": 1, "the rest": 2}}, "structure": {"cell": {"a": 4.935, "c": 8.867}, "sites": [["Mg", "2b", 0, 0, 0], ["Rh", "2c", "1/3", "2/3", 0.25], ["As", "2d", "2/3", "1/3", 0.25], ["O", "12i", 0.0179, 0.3622, 0.6362]], "relaxed_in": "r²SCAN", "starting_structure": "a calculated one from the Alexandria database"}, "ground_state": {"method": "r²SCAN", "program": "our DFT code", "energy_above_hull_meV_per_atom": 101, "magnetic_order": "antiferromagnetic"}, "notes_on_the_results": {"notes": ["The remaining notes are on the crystal's structure and ground state.", "Without a U, the gap in r²SCAN of a compound with moments on an open d shell can be several times too narrow.", "The ground state leaves out spin–orbit coupling, which is strong on Rh, and can change or remove the moments, and with them the order and any gap."]}, "run_times": {"this_property": ["Our DFT code, r²SCAN single point with density of states (18 atoms, 196 k-points, 1,183-point k-mesh for the density of states, spin-polarised): 62 s on 16 vCPUs (AMD EPYC)."]}}